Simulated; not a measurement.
{"formula": "Ba3ZnGa4", "space_group": "Pmmn", "property": "Bader charges", "method": {"name": "r²SCAN, with Bader's analysis of the density", "program": "our DFT code", "known_error": "In our tests on over 100 crystals, our DFT code's and VASP's mean charges of an element differed by 0.01 e in the median, and by about 0.3 e at most, in perchlorates, where our DFT code's match a calculation with all the electrons."}, "notes": ["Sites are numbered by element in the order of the structure's list, and are given only where an element's atoms differ by 0.05 e or more.", "A Bader charge is not an oxidation state: in a salt it's usually smaller, and in an alloy it also counts how the atoms share the space.", "Our own script averages the atoms' charges, and gives any maximum of the density on a bond between two like atoms of a non-metal or metalloid to those atoms.", "Electrons between the atoms, as in an electride, count as an atom's unless the density has a maximum there."], "values": {"mean_charges_e": {"Ba": 1.17, "Zn": -0.39, "Ga": -0.78}, "charges_of_unlike_sites_e": {"Ga1": -0.83, "Ga2": -0.73}, "mean_basin_volumes_Å3": {"Ba": 31.3, "Zn": 21.1, "Ga": 31.1}}, "structure": {"origin_choice": 2, "cell": {"a": 6.476, "b": 12.196, "c": 6.065}, "sites": [["Ba", "2a", 0.25, 0.25, 0.0637], ["Ba", "4e", 0.25, 0.0077, 0.6758], ["Zn", "2b", 0.25, 0.75, 0.8159], ["Ga", "4e", 0.25, 0.6342, 0.1746], ["Ga", "4f", 0.5324, 0.25, 0.5438]], "relaxed_in": "r²SCAN", "starting_structure": "a calculated one from the Alexandria database"}, "ground_state": {"method": "r²SCAN", "program": "our DFT code", "energy_above_hull_meV_per_atom": 36, "magnetic_order": "none"}, "run_times": {"this_property": ["Our DFT code, r²SCAN single point with Bader charges (16 atoms, 180 k-points): 25 s on 16 vCPUs (Intel Xeon)."]}}